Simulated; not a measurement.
{"formula": "LaEu2SnN", "space_group": "P4/mmm", "property": "band gap", "method": {"name": "HSE06, without phonons or spin–orbit coupling", "program": "dft", "known_error": "In our tests HSE06 left no gap in two magnets that are measured to have one of about 1 eV or more."}, "notes": ["The calculation keeps the crystal's symmetry, so it could miss a gap that needs orbitals or charges to order, or atoms to pair.", "The remaining notes are on the crystal's structure and ground state.", "r²SCAN can make the volume of a compound of divalent Eu 5% too small. It also binds trivalent Eu too weakly, by about 0.6 eV for each Eu atom beyond its usual error, in our test against measurement."], "caution": "The crystal's structure or ground state is in some doubt; see the notes after the results.", "structure": {"cell": {"a": 5.033, "c": 5.057}, "sites": [["La", "1a", 0, 0, 0], ["Eu", "2e", 0, 0.5, 0.5], ["Sn", "1c", 0.5, 0.5, 0], ["N", "1b", 0, 0, 0.5]], "relaxed_in": "r²SCAN+rVV10", "starting_structure": "a guess, made by putting other elements into another crystal's structure, and relaxing or resizing it with learned potentials"}, "values": {"band_gap_eV": 0.0}, "ground_state": {"method": "r²SCAN+rVV10", "program": "dft", "energy_above_hull_meV_per_atom": 0, "band_gap_eV": 0.0, "band_gap_with_spin_orbit_eV": 0.0, "magnetic_order": "ferromagnetic"}, "notes_on_the_results": {"notes": ["Neither spin has a gap at the Fermi level in HSE06.", "The remaining notes are on the crystal's structure and ground state.", "r²SCAN puts europium's filled 4f states too high, which often closes a gap, and then makes its magnetic order unreliable. In that functional the crystal's electrons nearly fill whole bands, so the real one may well be a semiconductor.", "Spin–orbit coupling takes the ground state's density of states at the Fermi level from 0.62 to 1.12 per eV per atom. So large a change may come from a sharp peak, and is then unreliable.", "r²SCAN+rVV10 can choose the wrong magnetic order in a metal."]}, "run_times": {"this_property": ["HSE06 single point with band energies, 2 runs (5 atoms, 108 k-points, spin-polarised): 28 s (bands at 8 k-points) and 51 s (bands at 9 k-points) on 16 vCPUs (Intel Xeon).", "PBEsol+U single point, 2 runs (5 atoms, 3×3×3 k-mesh, spin-polarised): 5 to 6 s each on 4 vCPUs (Intel Xeon).", "PBEsol+U search for the lowest filling of the orbitals (5 atoms, 3×3×3 k-mesh, spin-polarised, light settings): 8 s on 4 vCPUs (Intel Xeon).", "Together these used 22 vCPU-minutes."]}}